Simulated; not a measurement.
{"formula": "YbIrGe", "space_group": "Pnma", "property": "orbital make-up of the electronic states", "method": {"name": "r²SCAN, with Löwdin's projections of the states", "program": "our DFT code", "known_error": "In our tests on 61 crystals, our DFT code and VASP agreed within 0.05 eV on a centre and 1 point on a share nine times in ten, but another choice of orbitals often changes a share by 10 to 60% of itself, and typically moves a centre by 0.1 eV, or by 0.3 for an early metal's d and 0.7 for a metal's p."}, "notes": ["Our DFT code projects the states on free atoms' orbitals, made orthogonal by Löwdin's method, and our own script averages over energy, so counts and shares are approximate.", "A shell's centre is the mean energy of the middle 80% of its filled states, over all its element's atoms, and its marks are the means around their 10% and 90% points. Its count includes its share of the bonds, so a formally empty shell has one too.", "Energies are from the Fermi level, and states are counted down to −12 eV, or −17 for Yb 5d, Ge 4s and Ge 4p. A shell may have gaps between its marks, so its centre is a mean and needn't be a level. Weight in a distant band can pull a mark far out, and the centre too.", "Densities of states are of both spins, and are converged to about 5%, except beside narrow peaks and in dips. Those at the Fermi level are averaged over about 0.1 eV, so beside a steep edge they take in its tail.", "The rest of the states lies in shells that aren't named, such as most elements' outer s, or in no orbital, as between the atoms. Most metals' empty p shells aren't projected on, so their neighbours' counts and shares take in part of that weight.", "The d shell of Yb is wide enough to take in part of the neighbours' states, so its weight in the filled states and at the Fermi level can be too high.", "These states are calculated without spin–orbit coupling, which would split Ir 5d and Yb 4f.", "The remaining notes are on the crystal's structure and ground state.", "r²SCAN binds trivalent Yb too weakly, by about 0.6 eV for each Yb atom beyond its usual error, and divalent YbCl₂ by 0.4, in our tests against measurement. It also puts Yb's filled 4f levels too high, which narrows the gap of a compound of divalent Yb or closes it."], "caution": "The crystal's structure or ground state is in some doubt; see the notes after the results.", "structure": {"cell": {"a": 6.958, "b": 4.288, "c": 7.381}, "sites": [["Yb", "4c", 0.0028, 0.25, 0.1857], ["Ir", "4c", 0.158, 0.25, 0.5643], ["Ge", "4c", 0.2973, 0.25, 0.8881]], "relaxed_in": "r²SCAN", "starting_structure": "a measured one from the Crystallography Open Database"}, "values": {"filled_shells": {"Yb 5d": {"electrons_per_atom": 2.0, "centre_eV": -3.63, "lower_mark_eV": -9.5, "upper_mark_eV": -0.5}, "Yb 4f": {"electrons_per_atom": 13.5, "centre_eV": -0.76, "lower_mark_eV": -1.2, "upper_mark_eV": -0.3}, "Ir 5d": {"electrons_per_atom": 8.0, "centre_eV": -2.79, "lower_mark_eV": -4.7, "upper_mark_eV": -1.0}, "Ge 4s": {"electrons_per_atom": 1.2, "centre_eV": -9.41, "lower_mark_eV": -10.5, "upper_mark_eV": -4.8}, "Ge 4p": {"electrons_per_atom": 2.8, "centre_eV": -3.63, "lower_mark_eV": -5.6, "upper_mark_eV": -0.7}}, "states_at_the_fermi_level_per_eV_per_atom": 1.57, "mean_states_per_eV_per_atom_in_ranges_from_the_fermi_level": {"−1.5 to 0 eV": 3.51, "−0.3 to 0 eV": 1.36, "0 to 0.3 eV": 0.74, "0 to 1.5 eV": 0.51}, "shares_at_the_fermi_level_percent": {"Yb 4f": 76, "Ir 5d": 8, "Yb 5d": 7, "Ge 4p": 6, "the rest": 2}, "states_at_the_fermi_level_per_eV_per_atom_of_its_element": {"Yb 5d": 0.33, "Yb 4f": 3.6, "Ir 5d": 0.39, "Ge 4s": 0.023, "Ge 4p": 0.3}}, "ground_state": {"method": "r²SCAN", "program": "our DFT code", "energy_above_hull_meV_per_atom": 0, "magnetic_order": "antiferromagnetic", "kind_of_order_is_decided_in_this_method": false}, "notes_on_the_results": {"notes": ["Within 1.5 eV of the Fermi level the density of states, per eV and atom and averaged over about 0.1 eV, is highest (11.17) at −0.85 eV. It stays above half of that from −0.97 to −0.73 eV. Within 1.5 eV of the Fermi level it is lowest (0.35) at +0.55 eV.", "The remaining notes are on the crystal's structure and ground state.", "The magnetic order is undecided, since the lowest states are too close to rank with confidence. DFT often gives a metal weak moments that the real one lacks, so this one's may not be real.", "Spin–orbit coupling takes the ground state's density of states at the Fermi level from 1.57 to 2.09 per eV per atom. So large a change may come from a sharp peak, and is then unreliable.", "Spin–orbit coupling takes the ground state's largest spin moment from 0.38 to 0.26 μB."]}, "run_times": {"this_property": ["Our DFT code, r²SCAN single point with density of states (12 atoms, 200 k-points, 1,350-point k-mesh for the density of states, spin-polarised): 7.0 min on 16 vCPUs (AMD EPYC)."]}}